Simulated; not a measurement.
{"formula": "K4CaBr6", "space_group": "R-3c", "property": "effective masses", "method": {"name": "r²SCAN+rVV10 without spin–orbit coupling or phonons, as the bare bands' conductivity masses, averaged over each edge's carriers at 300 K", "program": "The DFT code and BoltzTraP2 26.3.1", "known_error": "We have no test on bands as narrow as its holes', whose masses depend strongly on the functional, and whose real carriers often hop as small polarons, while in our tests the electrons' masses of 12 semiconductors were 8% off HSE06's."}, "notes": ["A carrier's mass is the harmonic mean over directions.", "The distance to the next band is the least at one k-point, among the states within 0.1 eV of the edge.", "Coordinates of k are in the reciprocal axes of the conventional cell.", "The remaining notes are on the crystal's structure and ground state.", "The gap of a halide in r²SCAN+rVV10 is typically 25 to 35% too narrow, by our tests."], "caution": "Some of these results are doubtful; see the notes after them.", "values": {"electron_mass_mₑ": 0.39, "electron_masses_by_direction_mₑ": {"in the ab plane": 0.4, "along c": 0.36}, "electron_density_of_states_mass_mₑ": 0.38, "effective_density_of_conduction_states_at_300_K_per_cm3": 5.9e+18, "conduction_bottom_at": "Γ", "distance_to_the_next_conduction_band_eV": 0.96, "hole_mass_mₑ": 7.4, "hole_masses_by_direction_mₑ": {"in the ab plane": 5.6, "along c": 23}, "hole_density_of_states_mass_mₑ": 15, "effective_density_of_valence_states_at_300_K_per_cm3": 1.4e+21, "valence_top_at": "near k = (0.05, 0.48, 0.36)", "distance_to_the_next_valence_band_eV": 0.0}, "structure": {"cell": {"a": 12.746, "c": 15.639}, "sites": [["K", "6a", 0, 0, 0.25], ["K", "18e", 0.3791, 0, 0.25], ["Ca", "6b", 0, 0, 0], ["Br", "36f", 0.033, 0.1972, 0.3936]], "relaxed_in": "r²SCAN+rVV10", "starting_structure": "a calculated one from the Alexandria database"}, "ground_state": {"method": "r²SCAN+rVV10", "program": "dft", "energy_above_hull_meV_per_atom": 8, "magnetic_order": "none"}, "notes_on_the_results": {"notes": ["With spin–orbit coupling the valence top is at Γ, so the holes' masses may differ from these."]}, "run_times": {"this_property": ["r²SCAN+rVV10 single point with band energies, 6 runs (22 atoms, 3×3×3 k-mesh): from 7 s (bands at 16 k-points) to 71 s (bands at 320 k-points) on 16 vCPUs (Intel Xeon), summing to 3.8 min.", "r²SCAN+rVV10 single point with band energies (22 atoms, 3×3×3 k-mesh, bands at 1 k-point): 21 s on 4 vCPUs (Intel Xeon).", "BoltzTraP2, band interpolation and Boltzmann transport (22 atoms, 14 bands, 363 irreducible k-points): 5 s on 4 vCPUs (AMD EPYC).", "Together these used 63 vCPU-minutes."]}}